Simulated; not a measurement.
{"formula": "Li4CaP2", "space_group": "R-3m", "property": "band gap", "method": {"name": "HSE06, without phonons or spin–orbit coupling, but for the values that name the coupling", "program": "dft", "known_error": "In our tests on 150 semiconductors to which it gave 1 to 4 eV, HSE06 missed the measured gap by 0.3 eV on average, and was up to about 1 eV too narrow in ionic ones."}, "notes": ["Coordinates of k are in the reciprocal axes of the conventional cell."], "values": {"band_gap_eV": 1.74, "gap_type": "indirect", "valence_top_at": "Γ", "conduction_bottom_at": "zone-boundary point k = (0, 0.5, 1)", "least_direct_gap_eV": 2.79, "least_direct_gap_at": "zone-boundary point k = (0, 0.5, 1)", "band_gap_with_spin_orbit_eV": 1.72}, "structure": {"cell": {"a": 4.219, "c": 22.563}, "sites": [["Li", "6c", 0, 0, 0.1368], ["Li", "6c", 0, 0, 0.4236], ["Ca", "3a", 0, 0, 0], ["P", "6c", 0, 0, 0.2498]], "relaxed_in": "r²SCAN", "starting_structure": "a calculated one, made by putting other elements into a structure from the Materials Project or the Crystallography Open Database and relaxing it with the learned potential PET-OMat"}, "ground_state": {"method": "r²SCAN", "program": "dft", "energy_above_hull_meV_per_atom": 4, "band_gap_eV": 1.48, "magnetic_order": "none"}, "notes_on_the_results": {"notes": ["The gap with spin–orbit coupling is HSE06's, less the 0.02 eV that the coupling takes from the gap in r²SCAN on this structure."]}, "run_times": {"this_property": ["HSE06 single point with band energies (7 atoms, 196 k-points, bands at 1 k-point): 15 s on 16 vCPUs (Intel Xeon).", "r²SCAN+SOC single point with band energies (7 atoms, 100 k-points, with a search for the band edges over many further k-points): 13 s on 16 vCPUs (Intel Xeon).", "Together these used 7.5 vCPU-minutes.", "Of these, the runs added for a study of the band edges with spin–orbit coupling (methods run: r²SCAN+SOC) used 3.5 vCPU-minutes.", "A calculation may also rest on runs that weren't added for it."]}}